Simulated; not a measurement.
{"material": "amorphous SiO₂/largely crystalline HfO₂ with an oxide layer of 75% Ti and 25% C", "family": "dipole layers between amorphous silica and largely crystalline hafnia", "design": {"dopant": "Ti", "codopant": "C", "share": 25}, "added_cations_1e14_per_cm2": {"C": 1.81, "Ti": 5.44}, "method": "Learned potentials made this structure. NEP89 quenched the two films, and PET-MAD relaxed them, and then, with every mass set to 25 u, melted the middle of the stack at 5000 K, held it at 3200 K for 4.5 ps, cooled it to 1400 K in 9 ps and then to 100 K, and relaxed it. r²SCAN at 500 eV (PAW, Γ point, dipole correction) then relaxed it for up to 12 steps, towards 0.12 eV/Å. Atoms tagged 0 stayed where the potentials put them, and those tagged 2 moved as one body. The undoped stacks' and crystalline oxides' values were calculated beforehand in the DFT code, with the same PAW files. A threshold shift is the vacuum step of a blank, which is the same stack with a layer of HfO₂, less this stack's. In trials with C alone, no chain of bonds joined the silica to the hafnia in 12 of 16 cells. The shift of such a cell is that of two separate faces with the oxide between them, and not of a bonded gate stack. About half of the carbon was free CO₂.", "check_against_measurements": "This method missed its check: for six elements, differences between mean shifts were 0.32 V off, where 0.25 was allowed and predicting no change gives 0.44. That supports a large change's direction, and not its size. The other quantities are unchecked. No measured shift was compared for C. Measured with Ti alone, in other stacks: about +0.25 V for 1 nm of its oxide (Maeng et al., Applied Physics Letters 96, 082905, 2010).", "limits": "There is no silicon channel, gate metal or fixed charge, and the layer was put at the interface by hand. The potentials have no explicit long-range electrostatics. PET-MAD's energies favour large dipoles more than r²SCAN's do, so it probably exaggerates differences between layers. The slab's free faces can set its gap. The melt's height is fixed by an assumed volume for each oxide, which the added thickness mostly repeats.", "note": "This is one small glass. Its step scatters from glass to glass by 0.6 to 1.2 V, depending on the layer, so only the mean of many is a prediction. A state's shares are as the DFT code divides it among the atoms, and another division would give other shares.", "zero_of_the_shifts": "The blank only adds HfO₂ to HfO₂, which should shift nothing, yet its vacuum step lies 0.26 ± 0.05 V from that of the stack with no layer, for an unknown cause. So the zero of these shifts is unsure by about that much, and those from the blank were mostly more negative than the measured ones. This layer's mean shift is negative from the blank and positive from the stack with no layer, so the calculation doesn't show which way it moves a threshold.", "threshold_shift_of_all_cells_V": {"mean": -0.143, "standard_error": 0.059, "cells": 124, "mean_from_the_stack_with_no_layer": 0.131}, "r2SCAN": {"vacuum_step_hafnia_less_silica_eV": 0.124, "slab_gap_eV": 2.896, "highest_filled_state_shares": {"O": 0.95, "Si": 0.0, "Hf": 0.05, "C": 0.0, "Ti": 0.0}, "lowest_empty_state_shares": {"O": 0.19, "Si": 0.01, "Hf": 0.02, "C": 0.01, "Ti": 0.78}, "threshold_shift_V": -1.751, "largest_force_left_eV_per_angstrom": 0.079, "dopants": {"C": {"effective_coordination_number": 2.81, "oxygen_bond_angstrom": 1.274, "share_of_its_oxygens_on_Si": 0.17, "share_of_its_oxygens_on_Hf": 0.33}, "Ti": {"effective_coordination_number": 3.84, "oxygen_bond_angstrom": 1.839, "share_of_its_oxygens_on_Si": 0.14, "share_of_its_oxygens_on_Hf": 0.64}}, "Si_O_Si_bridges": 46, "oxygens_on_one_Si": 4, "O_O_bonds": 0}, "structure_from_the_learned_potentials": {"cell_angstrom": [10.5, 10.5, 29.0], "elements": "O O O Si O Si Si Si O O O O O O Si O Si Si O O O O O O Si O Si O O Si Si Si O Si O O O Si Si O O O O O O O O Si O O O Si O Si O O O O O O Si O Si O Si O Si O Si O Si O O O O O O O Hf O O O O O O Hf Hf Hf O Hf O Hf O O Hf O O O O O O O O O O Hf O O Hf O O O O Hf O Hf Hf O O O O Hf O Hf O O Hf O O O Hf Hf O O Hf Hf Hf Hf O Hf Hf O O Hf O O C Ti O O Ti O O O O O O O O Ti O Ti Ti Ti O O C O", "tags": "101000111111111001111000110001010101111100111011101011100000001001110000112112112122122211111222121211211222112211112222212112211111212222212221111111111111111111111111", "positions_angstrom": [[5.86, 7.449, 11.388], [4.009, 0.845, 5.634], [1.169, 1.81, 12.05], [4.506, 9.771, 5.749], [3.148, 3.468, 6.102], [2.521, 4.906, 6.698], [3.414, 4.852, 9.632], [9.038, 2.989, 9.142], [5.184, 9.862, 12.13], [9.961, 6.092, 10.595], [9.163, 2.77, 12.501], [9.72, 9.569, 12.733], [2.067, 5.429, 10.312], [7.426, 6.052, 10.004], [6.046, 0.112, 10.98], [4.399, 2.02, 7.994], [7.486, 9.611, 5.94], [4.142, 1.894, 9.648], [8.05, 4.505, 15.257], [3.058, 0.859, 10.314], [7.606, 10.426, 11.402], [7.993, 0.663, 5.799], [10.472, 0.589, 6.184], [8.596, 8.468, 5.526], [4.713, 8.311, 12.106], [4.805, 5.437, 10.179], [9.773, 7.464, 6.082], [3.448, 8.718, 5.038], [9.188, 4.302, 8.212], [2.429, 0.788, 11.852], [3.411, 1.947, 6.697], [8.474, 6.322, 11.195], [0.634, 7.739, 5.193], [0.119, 2.921, 11.708], [2.069, 1.305, 7.355], [1.763, 9.797, 11.922], [1.282, 7.118, 12.163], [8.709, 9.218, 11.547], [0.883, 5.778, 11.328], [7.825, 3.187, 10.253], [2.666, 6.396, 5.99], [0.243, 10.16, 8.579], [9.194, 8.848, 10.031], [3.486, 3.31, 10.048], [0.564, 4.441, 12.246], [9.349, 5.873, 6.009], [5.8, 9.785, 9.644], [1.908, 8.349, 11.256], [1.223, 8.13, 9.802], [8.902, 1.745, 8.078], [5.522, 1.585, 10.509], [9.834, 4.478, 6.723], [3.48, 8.09, 11.081], [7.838, 3.508, 11.846], [10.35, 2.887, 10.106], [1.863, 9.152, 6.878], [10.144, 7.732, 7.659], [6.03, 9.548, 5.168], [9.42, 3.087, 5.918], [0.948, 4.583, 6.872], [9.185, 1.55, 6.477], [3.348, 5.159, 8.055], [5.896, 6.592, 10.032], [7.209, 9.273, 7.503], [2.166, 7.961, 5.764], [4.991, 3.051, 14.293], [10.418, 8.645, 8.993], [8.244, 5.065, 12.254], [1.078, 0.036, 7.239], [4.611, 9.432, 7.347], [5.838, 8.989, 8.301], [5.655, 7.423, 8.69], [0.471, 0.747, 20.277], [4.092, 1.662, 16.486], [1.611, 4.24, 23.91], [8.184, 7.59, 20.068], [9.387, 3.517, 17.586], [4.05, 0.731, 23.96], [2.086, 9.062, 16.582], [8.231, 4.009, 19.983], [1.646, 2.493, 21.953], [8.451, 1.415, 19.467], [1.61, 0.74, 23.906], [6.863, 7.734, 23.91], [8.382, 9.149, 15.285], [5.488, 4.234, 22.436], [0.24, 4.236, 22.434], [8.156, 5.983, 23.534], [0.439, 4.366, 20.329], [6.785, 2.386, 19.74], [0.539, 6.052, 18.066], [4.321, 7.44, 18.65], [9.586, 6.596, 14.191], [4.053, 4.233, 23.96], [5.487, 0.732, 22.438], [9.301, 0.736, 23.962], [0.64, 8.574, 15.299], [1.648, 9.484, 21.952], [0.295, 7.748, 20.243], [9.304, 4.235, 23.96], [4.409, 7.723, 13.564], [6.594, 3.531, 17.85], [9.619, 2.487, 22.144], [4.756, 5.037, 16.284], [2.763, 7.856, 19.838], [8.154, 9.482, 23.536], [9.624, 9.488, 22.146], [4.371, 2.482, 22.147], [6.858, 9.316, 19.727], [4.566, 2.315, 19.012], [6.898, 5.985, 21.951], [9.622, 5.985, 22.141], [5.622, 7.798, 20.325], [7.202, 5.742, 19.888], [6.38, 0.706, 17.573], [10.083, 2.577, 19.589], [8.153, 2.484, 23.537], [4.373, 9.482, 22.144], [6.899, 9.479, 21.953], [6.862, 4.237, 23.907], [1.612, 7.733, 23.904], [4.649, 4.204, 18.349], [1.649, 5.981, 21.948], [0.758, 4.234, 17.126], [5.649, 10.406, 15.01], [4.373, 5.982, 22.144], [0.237, 0.738, 22.437], [5.734, 5.993, 18.452], [0.548, 9.034, 18.058], [5.65, 4.256, 20.283], [1.549, 9.595, 19.735], [1.546, 6.055, 19.879], [9.304, 7.733, 23.957], [5.899, 0.555, 20.299], [0.24, 7.734, 22.432], [5.491, 7.732, 22.437], [2.904, 5.982, 23.532], [2.903, 2.484, 23.535], [4.053, 7.732, 23.961], [9.497, 7.676, 18.539], [2.904, 9.481, 23.534], [6.896, 2.483, 21.954], [6.86, 0.733, 23.907], [6.754, 9.473, 16.419], [0.262, 4.228, 15.193], [2.834, 4.118, 16.675], [5.678, 3.801, 13.616], [9.691, 8.49, 14.3], [8.262, 7.693, 12.018], [2.888, 10.246, 15.28], [7.957, 4.452, 17.088], [2.904, 10.199, 18.322], [1.094, 2.714, 18.265], [5.447, 9.057, 18.133], [8.117, 9.08, 18.048], [3.127, 5.525, 14.907], [5.725, 5.087, 13.685], [3.236, 5.449, 19.029], [6.1, 7.535, 15.735], [9.46, 4.863, 14.163], [3.378, 7.606, 16.844], [4.592, 0.813, 17.964], [4.183, 0.895, 14.766], [4.987, 6.562, 14.842], [8.325, 6.048, 17.959], [3.447, 1.152, 13.019], [3.515, 4.877, 15.898], [6.463, 3.205, 12.642]]}, "structure_after_r2SCAN": {"cell_angstrom": [10.5, 10.5, 29.0], "elements": "O O O Si O Si Si Si O O O O O O Si O Si Si O O O O O O Si O Si O O Si Si Si O Si O O O Si Si O O O O O O O O Si O O O Si O Si O O O O O O Si O Si O Si O Si O Si O Si O O O O O O O Hf O O O O O O Hf Hf Hf O Hf O Hf O O Hf O O O O O O O O O O Hf O O Hf O O O O Hf O Hf Hf O O O O Hf O Hf O O Hf O O O Hf Hf O O Hf Hf Hf Hf O Hf Hf O O Hf O O C Ti O O Ti O O O O O O O O Ti O Ti Ti Ti O O C O", "tags": "101000111111111001111000110001010101111100111011101011100000001001110000112112112122122211111222121211211222112211112222212112211111212222212221111111111111111111111111", "positions_angstrom": [[5.909, 7.446, 11.362], [4.009, 0.845, 5.634], [1.214, 1.732, 12.004], [4.506, 9.771, 5.749], [3.148, 3.468, 6.102], [2.521, 4.906, 6.698], [3.458, 4.843, 9.63], [9.073, 2.978, 9.124], [5.104, 9.808, 12.091], [10.013, 6.054, 10.57], [9.246, 2.734, 12.444], [9.878, 9.498, 12.481], [2.126, 5.448, 10.304], [7.476, 6.061, 9.956], [6.019, 0.078, 10.993], [4.399, 2.02, 7.994], [7.486, 9.611, 5.94], [4.158, 1.883, 9.649], [8.19, 4.156, 14.991], [3.084, 0.831, 10.288], [7.568, 10.349, 11.445], [7.993, 0.663, 5.799], [10.472, 0.589, 6.184], [8.596, 8.468, 5.526], [4.687, 8.234, 12.05], [4.874, 5.396, 10.141], [9.773, 7.464, 6.082], [3.448, 8.718, 5.038], [9.188, 4.302, 8.212], [2.526, 0.766, 11.859], [3.411, 1.947, 6.697], [8.52, 6.263, 11.162], [0.634, 7.739, 5.193], [0.199, 2.859, 11.641], [2.069, 1.305, 7.355], [1.953, 9.747, 11.99], [1.302, 7.101, 12.158], [8.7, 9.167, 11.469], [0.931, 5.758, 11.314], [7.864, 3.118, 10.216], [2.666, 6.396, 5.99], [0.243, 10.16, 8.579], [9.064, 8.805, 9.916], [3.495, 3.299, 10.041], [0.63, 4.38, 12.174], [9.349, 5.873, 6.009], [5.808, 9.792, 9.631], [1.943, 8.332, 11.253], [1.161, 8.174, 9.844], [8.902, 1.745, 8.078], [5.53, 1.562, 10.51], [9.834, 4.478, 6.723], [3.492, 7.993, 10.973], [7.884, 3.434, 11.803], [10.411, 2.858, 10.045], [1.863, 9.152, 6.878], [10.144, 7.732, 7.659], [6.03, 9.548, 5.168], [9.42, 3.087, 5.918], [0.948, 4.583, 6.872], [9.185, 1.55, 6.477], [3.348, 5.159, 8.055], [5.94, 6.577, 10.014], [7.209, 9.273, 7.503], [2.166, 7.961, 5.764], [5.181, 2.872, 14.292], [10.378, 8.652, 8.989], [8.275, 4.989, 12.171], [1.078, 0.036, 7.239], [4.611, 9.432, 7.347], [5.838, 8.989, 8.301], [5.655, 7.423, 8.69], [0.636, 0.204, 19.874], [4.411, 1.372, 16.378], [1.759, 3.728, 23.502], [8.361, 7.113, 19.673], [9.572, 2.929, 17.23], [4.198, 0.219, 23.552], [2.333, 8.735, 16.2], [8.376, 3.503, 19.51], [1.794, 1.981, 21.545], [8.614, 0.839, 19.219], [1.758, 0.228, 23.498], [7.01, 7.222, 23.503], [8.626, 8.879, 14.959], [5.635, 3.722, 22.029], [0.387, 3.725, 22.026], [8.304, 5.471, 23.126], [0.604, 3.846, 19.897], [6.958, 1.874, 19.336], [0.721, 5.544, 17.68], [4.561, 6.963, 18.272], [9.808, 6.338, 14.054], [4.2, 3.721, 23.553], [5.635, 0.22, 22.03], [9.448, 0.224, 23.554], [0.914, 8.449, 14.853], [1.796, 8.973, 21.544], [0.478, 7.246, 19.837], [9.451, 3.723, 23.552], [4.322, 7.6, 13.467], [6.716, 3.011, 17.432], [9.767, 1.976, 21.736], [4.737, 4.787, 16.012], [2.951, 7.341, 19.382], [8.302, 8.971, 23.128], [9.772, 8.976, 21.739], [4.519, 1.971, 21.739], [7.066, 8.872, 19.347], [4.718, 1.846, 18.81], [7.045, 5.474, 21.543], [9.77, 5.473, 21.733], [5.795, 7.313, 19.901], [7.367, 5.252, 19.5], [6.629, 0.307, 17.446], [10.264, 2.029, 19.212], [8.301, 1.973, 23.129], [4.52, 8.97, 21.736], [7.046, 8.967, 21.545], [7.01, 3.725, 23.499], [1.76, 7.222, 23.496], [4.803, 3.667, 17.931], [1.796, 5.47, 21.54], [0.948, 3.691, 16.817], [5.979, 10.304, 14.766], [4.52, 5.471, 21.736], [0.384, 0.226, 22.029], [5.918, 5.492, 18.059], [0.771, 8.514, 17.638], [5.822, 3.781, 19.875], [1.71, 9.071, 19.355], [1.735, 5.546, 19.475], [9.452, 7.221, 23.549], [5.974, 0.03, 19.911], [0.387, 7.222, 22.024], [5.638, 7.22, 22.029], [3.051, 5.47, 23.125], [3.05, 1.972, 23.128], [4.2, 7.22, 23.553], [9.68, 7.18, 18.153], [3.052, 8.969, 23.127], [7.044, 1.971, 21.546], [7.007, 0.222, 23.499], [7.001, 9.183, 16.104], [0.392, 3.807, 14.912], [2.964, 3.574, 16.243], [5.748, 3.678, 13.557], [9.918, 8.24, 13.955], [8.351, 7.627, 12.018], [3.238, 9.997, 15.061], [8.149, 3.925, 16.802], [3.093, 9.732, 17.983], [1.283, 2.119, 17.894], [5.616, 8.652, 17.765], [8.324, 8.625, 17.676], [3.101, 5.127, 14.583], [5.699, 4.941, 13.548], [3.402, 4.948, 18.589], [6.251, 7.335, 15.45], [9.626, 4.595, 13.976], [3.68, 7.238, 16.306], [4.799, 0.327, 17.816], [4.467, 0.757, 14.629], [4.879, 6.489, 14.82], [8.528, 5.545, 17.609], [3.545, 1.226, 12.979], [3.551, 4.483, 15.536], [6.53, 3.073, 12.565]]}, "run_times": ["melt and quench of 2 cells with the learned potential PET-MAD, 64 runs (168 atoms): 2,254 to 6,858 s each on 4 vCPUs (AMD EPYC, Intel Xeon).", "r²SCAN relaxation, 124 runs (168 atoms): 97 to 1,110 s each on 16 vCPUs (AMD EPYC, Intel Xeon).", "HSE06 single point, 4 runs (168 atoms): 434 to 783 s each on 16 vCPUs (AMD EPYC, Intel Xeon)."]}